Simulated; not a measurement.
{"formula": "CsMnO4", "space_group": "Pnma", "property": "relaxed structure and formation energy", "method": {"name": "r²SCAN", "program": "dft", "known_error": "On oxides and halides in our tests, it missed measured formation enthalpies by 0.07 eV per atom and volumes by 1% on average. Its competing phases and elements may have used one too. Put on one zero, their energies agreed within 0.13 meV per atom in nine of ten, but about one magnetic run in fifty ended in another state."}, "notes": ["A learned potential took the relaxation's first steps, and DFT finished it. No distortion of lower symmetry was looked for, except any that an order of spins or orbitals brings, so the crystal may be unstable against one.", "The hull is built from a list of measured and predicted phases of these elements, in the same method. Most of those were relaxed by a learned potential and then loosely by DFT, which in a few left the potential's cell as it was.", "In our tests the cohesive energies of 22 transition metals missed by 0.4 eV per atom on average, and a compound carries its elements' errors in proportion.", "A label such as O1 counts that element's sites, in the structure's order.", "The formation energy is relative to bcc Cs, antiferromagnetic δ-Mn (lower in r²SCAN than its usual form) and O₂ molecules.", "Our list of phases has no other structure of this formula, so none was compared.", "The gap in r²SCAN is typically 20 to 30% too narrow, by our tests."], "structure": {"cell": {"a": 10.042, "b": 5.742, "c": 7.973}, "sites": [["Cs", "4c", 0.1954, 0.25, 0.1483], ["Mn", "4c", 0.04, 0.25, 0.7103], ["O", "4c", 0.126, 0.25, 0.5424], ["O", "4c", 0.3846, 0.25, 0.8312], ["O", "8d", 0.0751, 0.0238, 0.8184]], "relaxed_in": "r²SCAN", "before_relaxation": {"source": "a measured one from the Crystallography Open Database", "space_group": "Pnma", "cell": {"a": 10.063, "b": 5.801, "c": 7.943}, "sites": [["Cs", "4c", 0.1898, 0.25, 0.1534], ["Mn", "4c", 0.0498, 0.25, 0.7044], ["O", "4c", 0.1495, 0.25, 0.5468], ["O", "4c", 0.397, 0.25, 0.8518], ["O", "8d", 0.0789, 0.0251, 0.8163]]}}, "values": {"formation_energy_eV_per_atom": -1.599, "energy_above_hull_meV_per_atom": 0, "cohesive_energy_eV_per_atom": 4.14, "band_gap_eV": 2.44, "gap_is_direct": false, "least_direct_gap_eV": 2.46, "density_g_per_cm3": 3.64, "volume_Å3_per_atom": 19.15, "magnetic_order": "none", "dimensions_of_bonding": 3, "is_polar": false, "nearest_neighbours_Å": {"Mn–O": 1.59, "Cs–O": 3.1}, "neighbours": {"Cs": "12 O at 3.10 to 3.49 Å", "Mn": "4 O (1 at 1.59 and 3 at 1.60 Å) [MnO₄ tetrahedron]", "O1": "1 Mn at 1.59 Å and 3 Cs (1 at 3.22 and 2 at 3.49 Å)", "O2": "1 Mn at 1.60 Å and 3 Cs (1 at 3.16 and 2 at 3.32 Å)", "O3": "1 Mn at 1.60 Å and 3 Cs (1 at 3.10, 1 at 3.15 and 1 at 3.17 Å)"}, "shortest_distances_of_other_pairs_Å": {"Cs–Mn": 3.83}, "lowest_mixture_of_other_formulas": [{"formula": "Cs3Mn2O8", "space_group": "R-3m", "share_of_atoms": 0.722, "formation_energy_eV_per_atom": -1.743, "structure_is_by_analogy": true}, {"formula": "MnO2", "space_group": "P4_2/mnm", "share_of_atoms": 0.167, "formation_energy_eV_per_atom": -2.008, "structure_is_from": "the Materials Project"}, {"formula": "O2", "space_group": "C2/m", "share_of_atoms": 0.111, "formation_energy_eV_per_atom": -0.028, "structure_is_from": "the Materials Project"}], "energy_above_that_mixture_meV_per_atom": -2}, "measured": ["Measured at an unlisted temperature: a = 10.063 Å, b = 5.801 Å and c = 7.943 Å (Hoppe et al., Zeitschrift für anorganische und allgemeine Chemie 625, 1135, 1999; COD 1521181). The relaxed volume is 0.8% smaller. In the measured cell, the relaxed fractional coordinates put every atom within 0.24 Å of its measured place.", "Measured: density 3.597 g/cm³ (orthorhombic).", "Measured: density 3.579 g/cm³ (orthorhombic).", "Measured: volume 19.32 Å³/atom (diffraction)."], "notes_on_the_results": {"notes": ["No moments survive from a start with parallel spins.", "The band gap is indirect, from a point near k = (0, 0, 0.33) to Γ. At their nearest, the two edges' k-points lie 0.26 Å⁻¹ apart. The least direct gap lies at a point near k = (0, 0, 0.17). Here k is in the reciprocal axes of the conventional cell."]}, "run_times": {"relaxation_and_ground_state": ["r²SCAN single point (24 atoms, 24 k-points, spin-polarised): 45 s on 4 vCPUs (AMD EPYC).", "r²SCAN single point (24 atoms, 90 k-points): 12 s on 16 vCPUs (AMD EPYC).", "r²SCAN relaxation (24 atoms, 24 k-points, 7 steps): 17 s on 16 vCPUs (AMD EPYC).", "r²SCAN single point with band energies, 2 runs (24 atoms, 24 k-points): 14 s (bands at 58 k-points) and 16 s (bands at 23 k-points) on 16 vCPUs (AMD EPYC).", "Together these used 19 vCPU-minutes."]}}